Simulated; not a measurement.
{"formula": "SrPd6Sb4", "space_group": "P-6m2", "property": "electric field gradients and quadrupole couplings", "method": {"name": "r²SCAN", "program": "our DFT code", "known_error": "In our tests on 74 crystals, 83 quadrupole couplings of various elements lay typically 10% from the measured ones, and within 25% four times in five, though small ones can be far off."}, "notes": ["The gradients are for atoms at rest. Vzz is the tensor's principal value of largest size. A coupling is the size of eQVzz/h, for the isotope's tabulated quadrupole moment Q (Stone, IAEA, INDC(NDS)-0833, 2021). A site's number counts its element's sites in the structure's order.", "Spin–orbit coupling is left out, which can move the gradients at and beside Sb. In our tests it moved some heavy elements' by next to nothing, and Bi's in Bi₂Se₃ by over half."], "caution": "Some of these results are doubtful; see the notes after them.", "values": {"sites": {"Sr": {"Vzz_1e21_V_per_m2": -2.51, "asymmetry": 0.0, "isotope": "87Sr", "quadrupole_coupling_size_MHz": 18.5, "highest_NQR_line_MHz": 3.09}, "Pd1": {"Vzz_1e21_V_per_m2": 4.56, "asymmetry": 0.41, "isotope": "105Pd", "quadrupole_coupling_size_MHz": 72.8, "highest_NQR_line_MHz": 21.2}, "Pd2": {"Vzz_1e21_V_per_m2": -1.93, "asymmetry": 0.72, "isotope": "105Pd", "quadrupole_coupling_size_MHz": 30.7, "highest_NQR_line_MHz": 8.52}, "Sb1": {"Vzz_1e21_V_per_m2": -4.48, "asymmetry": 0.0, "Vzz_axis": "along c", "isotope": "121Sb", "quadrupole_coupling_size_MHz": 58.8, "highest_NQR_line_MHz": 17.7}, "Sb2": {"Vzz_1e21_V_per_m2": 5.95, "asymmetry": 0.12, "Vzz_axis": "at right angles to c", "isotope": "121Sb", "quadrupole_coupling_size_MHz": 78.1, "highest_NQR_line_MHz": 23.4}}}, "structure": {"cell": {"a": 7.706, "c": 4.257}, "sites": [["Sr", "1a", 0, 0, 0], ["Pd", "3j", 0.5399, 0.4601, 0], ["Pd", "3k", 0.2049, 0.7951, 0.5], ["Sb", "1c", "1/3", "2/3", 0], ["Sb", "3k", 0.81, 0.19, 0.5]], "relaxed_in": "r²SCAN", "starting_structure": "a calculated one from the Alexandria database"}, "ground_state": {"method": "r²SCAN", "program": "our DFT code", "energy_above_hull_meV_per_atom": 39, "magnetic_order": "none"}, "notes_on_the_results": {"notes": ["At Sb1, a coarser mesh of k-points changes the gradient by 7%.", "At Sb2, a coarser mesh of k-points changes the gradient by 14%.", "By Löwdin's projections, Sb1's p orbital along the axis of Vzz holds 1.19 electrons, and the two across it 1.14 each on average; Sb2's p orbital along the axis of Vzz holds 1.08 electrons, and the two across it 1.16 each on average. These counts move charge from anions to cations, so they compare only between sites with like neighbours, and to about 0.03 electron. In our tests an imbalance of under 0.2 electron followed the gradient poorly.", "The gradient at Pd1 and Pd2 is what is left of large parts that cancel. In our repeats of gradients over 0.3 × 10²¹ V/m² that passed our other checks, our DFT code's and VASP's sizes differed by over a quarter at 3 of 36 sites of Pd and 12 of 55 of Pt.", "At Sr, Pd1 and Pd2, a coarser mesh of k-points may change the gradient by up to a quarter, or by 0.04 × 10²¹ V/m² where it is small."]}, "run_times": {"this_property": ["Our DFT code, r²SCAN single point with electric field gradients (11 atoms, 1,215 k-points): 20 s on 16 vCPUs (AMD EPYC).", "Our DFT code, r²SCAN single point with electric field gradients (11 atoms, 588 k-points): 45 s on 4 vCPUs (AMD EPYC).", "Our DFT code, r²SCAN single point (11 atoms, 588 k-points): 47 s on 4 vCPUs (AMD EPYC).", "Together these used 11 vCPU-minutes."]}}